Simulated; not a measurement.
{"formula": "CaPdAu", "space_group": "Imma", "property": "electric field gradients and quadrupole couplings", "method": {"name": "r²SCAN", "program": "our DFT code", "known_error": "These runs use's own PAW data, which differ from the ground state's."}, "notes": ["The gradients are for atoms at rest. Vzz is the tensor's principal value of largest size. A coupling is the size of eQVzz/h, for the isotope's tabulated quadrupole moment Q (Stone, IAEA, INDC(NDS)-0833, 2021).", "Spin–orbit coupling is left out, which can move the gradients at and beside Au. In our tests it moved some heavy elements' by next to nothing, and Bi's in Bi₂Se₃ by over half."], "caution": "Some of these results are doubtful; see the notes after them.", "values": {"sites": {"Ca": {"Vzz_1e21_V_per_m2": 0.1, "asymmetry": 0.43, "isotope": "43Ca", "quadrupole_coupling_size_MHz": 0.098, "highest_NQR_line_MHz": 0.021}, "Pd": {"Vzz_1e21_V_per_m2": -11.0, "asymmetry": 0.09, "isotope": "105Pd", "quadrupole_coupling_size_MHz": 175, "highest_NQR_line_MHz": 52.5}, "Au": {"Vzz_1e21_V_per_m2": -30.0, "asymmetry": 0.0, "Vzz_axis": "at 35° to its shortest bond (to Pd)", "isotope": "197Au", "quadrupole_coupling_size_MHz": 396, "highest_NQR_line_MHz": 198}}}, "structure": {"cell": {"a": 5.533, "b": 5.549, "c": 7.77}, "sites": [["Ca", "4e", 0, 0.25, 0.627], ["Pd", "4a", 0, 0, 0], ["Au", "4c", 0.25, 0.25, 0.25]], "relaxed_in": "r²SCAN", "starting_structure": "a calculated one from the Alexandria database"}, "ground_state": {"method": "r²SCAN", "program": "our DFT code", "energy_above_hull_meV_per_atom": 2, "magnetic_order": "none"}, "notes_on_the_results": {"notes": ["Among the atoms of Au, Vzz lies along 2 different directions.", "By Löwdin's projections in our DFT code, Au's d orbitals hold 9.67 electrons, and dxy + dx²−y² − (dxz + dyz)/2 − dz² is +0.03, with z along the axis of Vzz. These counts move charge from anions to cations, so they compare only between sites with like neighbours, and to about 0.03 electron. A positive imbalance makes Vzz more positive, but uneven p orbitals, which aren't counted, often outweigh it.", "The gradient at Pd is what is left of large parts that cancel. In our repeats of gradients over 0.3 × 10²¹ V/m² that passed our other checks, our DFT code's and VASP's sizes differed by over a quarter at 3 of 36 sites of Pd.", "The gradient at Au is less sure than the known error says. Those of linear gold(I) were 11 to 38% too small, and those of square-planar gold(III) up to 1.9 mm/s off, most of all where the measured one is near zero.", "At Ca and Pd, a coarser mesh of k-points may change the gradient by up to a quarter, or by 0.04 × 10²¹ V/m² where it is small."]}, "run_times": {"this_property": ["Our DFT code, r²SCAN single point with electric field gradients (6 atoms, 15×15×15 k-mesh): 2.0 min on 4 vCPUs (Intel Xeon).", "Our DFT code, r²SCAN single point with electric field gradients on a coarser k-mesh as a check (6 atoms, 1,536 k-points): 51 s on 4 vCPUs (Intel Xeon).", "Our DFT code, r²SCAN single point (6 atoms, 9×9×9 k-mesh): 23 s on 4 vCPUs (AMD EPYC).", "Together these used 13 vCPU-minutes."]}}